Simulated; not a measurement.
{"formula": "Cs2SnSe2S", "space_group": "C2/m", "property": "effective masses", "method": {"name": "r²SCAN+rVV10 without spin–orbit coupling or phonons, as the bare bands' conductivity masses, averaged over each edge's carriers at 300 K", "program": "The DFT code and BoltzTraP2 26.3.1", "known_error": "In our tests against HSE06 with spin–orbit coupling, r²SCAN's mean masses were 8% off for the electrons of 12 semiconductors and 13% off for the holes of nine, which were mostly too light."}, "notes": ["A carrier's mass is the harmonic mean over directions.", "The distance to the next band is the least at one k-point, among the states within 0.1 eV of the edge.", "The remaining notes are on the crystal's structure and ground state.", "The gap in r²SCAN+rVV10 is typically 20 to 30% too narrow, by our tests."], "structure": {"cell": {"a": 14.584, "b": 7.39, "c": 10.487, "beta": 125.62}, "sites": [["Cs", "4i", 0.0826, 0, 0.3541], ["Cs", "4i", 0.297, 0, 0.1773], ["Sn", "4i", 0.3818, 0, 0.8129], ["Se", "4i", 0.1953, 0, 0.7662], ["Se", "4i", 0.3925, 0, 0.5868], ["S", "4g", 0, 0.254, 0]], "relaxed_in": "r²SCAN+rVV10", "starting_structure": "a calculated one, made by putting other elements into a structure from the Materials Project or the Crystallography Open Database and relaxing it with the learned potential PET-OMat"}, "values": {"electron_mass_mₑ": 0.52, "electron_masses_by_direction_mₑ": {"at 11° from [10−1]": 0.4, "along b": 0.56, "at 11° from [101]": 0.67}, "electron_density_of_states_mass_mₑ": 0.49, "effective_density_of_conduction_states_at_300_K_per_cm3": 8.6e+18, "conduction_bottom_at": "Γ", "distance_to_the_next_conduction_band_eV": 0.26, "hole_mass_mₑ": 2.1, "hole_masses_by_direction_mₑ": {"along b": 0.93, "at 8° from the normal to the ab plane": 4.1, "at 8° from a": 11}, "hole_density_of_states_mass_mₑ": 3.1, "effective_density_of_valence_states_at_300_K_per_cm3": 1.3e+20, "valence_top_at": "Γ", "distance_to_the_next_valence_band_eV": 0.0}, "ground_state": {"method": "r²SCAN+rVV10", "program": "dft", "energy_above_hull_meV_per_atom": 0, "magnetic_order": "none"}, "run_times": {"this_property": ["r²SCAN+rVV10 single point with band energies, 6 runs (12 atoms, 24 k-points): from 4 s (bands at 37 k-points) to 18 s (bands at 320 k-points) on 16 vCPUs, summing to 71 s.", "BoltzTraP2, band interpolation and Boltzmann transport (12 atoms, 9 bands, 533 irreducible k-points): 18 s on 4 vCPUs (AMD EPYC).", "Together these used 20 vCPU-minutes."]}}